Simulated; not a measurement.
{"formula": "Tm2CrS4", "space_group": "Pca2_1", "property": "Bader charges", "method": {"name": "r²SCAN, with Bader's analysis of the density", "program": "our DFT code", "known_error": "In our tests on ten compounds of lanthanides with 4f in the core, our DFT code's charge on the lanthanide was 0.03 to 0.08 e higher than VASP's, and no other element's differed by more."}, "notes": ["Sites are numbered by element in the order of the structure's list, and are given only where an element's atoms differ by 0.05 e or more.", "A Bader charge is not an oxidation state: in a salt it's usually smaller, and in an alloy it also counts how the atoms share the space.", "Our own script averages the atoms' charges, and gives any maximum of the density on a bond between two like atoms of a non-metal or metalloid to those atoms.", "The remaining notes are on the crystal's structure and ground state.", "Tm is calculated as trivalent, with its 4f electrons held in the core, so their moment and levels are left out. Its PAW file is pslibrary's, regenerated with an added f projector that was set by agreement with VASP.", "Tm's empty 4f level may really lie below the conduction band, and narrow the gap.", "r²SCAN can choose the wrong magnetic order, or give one to a crystal that really has none.", "r²SCAN puts the magnetic metals Cr, Fe and Co too low in energy beside many of their compounds, so this crystal's energy above the hull may be too high."], "caution": "The crystal's structure or ground state is in some doubt; see the notes after the results.", "values": {"mean_charges_e": {"Tm": 1.99, "Cr": 1.22, "S": -1.3}, "charges_of_unlike_sites_e": {"S1": -1.33, "S2": -1.28, "S3": -1.34, "S4": -1.3, "S5": -1.27, "S6": -1.29, "S7": -1.29, "S8": -1.29}, "mean_basin_volumes_Å3": {"Tm": 14.3, "Cr": 11.8, "S": 25.8}}, "structure": {"cell": {"a": 12.441, "b": 7.416, "c": 12.443}, "sites": [["Tm", "4a", 0.1075, 0.1137, 0], ["Tm", "4a", 0.1287, 0.6151, 0.361], ["Tm", "4a", 0.1347, 0.3655, 0.6934], ["Tm", "4a", 0.1341, 0.8654, 0.6967], ["Cr", "4a", 0.1098, 0.6155, 0.9935], ["Cr", "4a", 0.1272, 0.1171, 0.3635], ["S", "4a", 0.009, 0.1174, 0.8083], ["S", "4a", 0.0259, 0.6177, 0.817], ["S", "4a", 0.0294, 0.6161, 0.5552], ["S", "4a", 0.0505, 0.1174, 0.5479], ["S", "4a", 0.2099, 0.1145, 0.1866], ["S", "4a", 0.2119, 0.6162, 0.1646], ["S", "4a", 0.2256, 0.8557, 0.9143], ["S", "4a", 0.2382, 0.3521, 0.9085]], "relaxed_in": "r²SCAN", "starting_structure": "a calculated one from the Materials Project"}, "ground_state": {"method": "r²SCAN", "program": "our DFT code", "energy_above_hull_meV_per_atom": 25, "magnetic_order_without_4f_moments": "antiferromagnetic"}, "notes_on_the_results": {"notes": ["The remaining notes are on the crystal's structure and ground state.", "Calculated moments can open a gap as narrow as this crystal's in one that is really a metal, as r²SCAN's do in TaSe₂, though a real gap may also be wider."]}, "run_times": {"this_property": ["Our DFT code, r²SCAN single point with Bader charges (56 atoms, 45 k-points, spin-polarised): 5.8 min on 16 vCPUs (AMD EPYC)."]}}